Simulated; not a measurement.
{"formula": "SrScPt2Ga", "space_group": "I-4m2", "property": "electric field gradients and quadrupole couplings", "method": {"name": "r²SCAN", "program": "dft", "known_error": "These runs use's own PAW data, which differ from the ground state's."}, "notes": ["The gradients are for atoms at rest. Vzz is the tensor's principal value of largest size. A coupling is the size of eQVzz/h, for the isotope's tabulated quadrupole moment Q (Stone, IAEA, INDC(NDS)-0833, 2021).", "Spin–orbit coupling is left out, which can move the gradients at and beside Pt. In our tests it moved some heavy elements' by next to nothing, and Bi's in Bi₂Se₃ by over half.", "We haven't compared a gradient at Pt with measurement, so the known error doesn't cover it."], "caution": "Some of these results are doubtful; see the notes after them.", "values": {"sites": {"Sr": {"Vzz_1e21_V_per_m2": 7.73, "asymmetry": 0.0, "isotope": "87Sr", "quadrupole_coupling_size_MHz": 57.0, "highest_NQR_line_MHz": 9.5}, "Sc": {"Vzz_1e21_V_per_m2": 2.29, "asymmetry": 0.0, "isotope": "45Sc", "quadrupole_coupling_size_MHz": 12.2, "highest_NQR_line_MHz": 2.61}, "Pt": {"Vzz_1e21_V_per_m2": 31.5, "asymmetry": 0.91, "Vzz_axis": "at right angles to c"}, "Ga": {"Vzz_1e21_V_per_m2": 2.1, "asymmetry": 0.0, "isotope": "69Ga", "quadrupole_coupling_size_MHz": 8.67, "highest_NQR_line_MHz": 4.33}}}, "structure": {"cell": {"a": 4.232, "c": 11.861}, "sites": [["Sr", "2a", 0, 0, 0], ["Sc", "2c", 0, 0.5, 0.25], ["Pt", "4e", 0, 0, 0.386], ["Ga", "2d", 0, 0.5, 0.75]], "relaxed_in": "r²SCAN", "starting_structure": "a calculated one from the Alexandria database"}, "ground_state": {"method": "r²SCAN", "program": "dft", "energy_above_hull_meV_per_atom": 38, "magnetic_order": "none"}, "notes_on_the_results": {"notes": ["By Löwdin's projections in the DFT code, Pt's d orbitals hold 9.02 electrons, and dxy + dx²−y² − (dxz + dyz)/2 − dz² is −0.03, with z along the axis of Vzz. These counts move charge from anions to cations, so they compare only between sites with like neighbours, and to about 0.03 electron. A positive imbalance makes Vzz more positive, but uneven p orbitals, which aren't counted, often outweigh it.", "The gradient at Pt is what is left of large parts that cancel.", "At Sr, Sc and Ga, a coarser mesh of k-points may change the gradient by up to a quarter, or by 0.04 × 10²¹ V/m² where it is small.", "Where the asymmetry is near 1, Vzz's sign and axis say little."]}, "run_times": {"this_property": ["r²SCAN single point with electric field gradients (5 atoms, 4,000 k-points): 60 s on 4 vCPUs (Intel Xeon).", "r²SCAN single point with electric field gradients on a coarser k-mesh as a check (5 atoms, 1,728 k-points): 16 s on 4 vCPUs (Intel Xeon).", "r²SCAN single point (5 atoms, 864 k-points): 18 s on 4 vCPUs (AMD EPYC).", "Together these used 6.3 vCPU-minutes."]}}